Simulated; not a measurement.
{"formula": "Ca3Pt3Si", "space_group": "C2/m", "property": "Bader charges", "method": {"name": "r²SCAN, with Bader's analysis of the density", "program": "our DFT code", "known_error": "In our tests on over 100 crystals, our DFT code's and VASP's mean charges of an element differed by 0.01 e in the median, and by about 0.3 e at most, in perchlorates, where our DFT code's match a calculation with all the electrons."}, "notes": ["Sites are numbered by element in the order of the structure's list, and are given only where an element's atoms differ by 0.05 e or more.", "A Bader charge is not an oxidation state: in a salt it's usually smaller, and in an alloy it also counts how the atoms share the space.", "Our own script averages the atoms' charges, and gives any maximum of the density on a bond between two like atoms of a non-metal or metalloid to those atoms.", "Electrons between the atoms, as in an electride, count as an atom's unless the density has a maximum there.", "The values leave out spin–orbit coupling."], "values": {"mean_charges_e": {"Ca": 1.39, "Pt": -1.69, "Si": 0.91}, "charges_of_unlike_sites_e": {"Pt1": -1.7, "Pt2": -1.58, "Pt3": -1.79}, "mean_basin_volumes_Å3": {"Ca": 14.0, "Pt": 32.0, "Si": 13.4}}, "structure": {"cell": {"a": 10.494, "b": 4.244, "c": 14.557, "beta": 110.91}, "sites": [["Ca", "4i", 0.0218, 0, 0.3812], ["Ca", "4i", 0.1021, 0, 0.9245], ["Ca", "4i", 0.2542, 0, 0.2263], ["Pt", "4i", 0.3503, 0, 0.4563], ["Pt", "4i", 0.3848, 0, 0.9202], ["Pt", "4i", 0.4328, 0, 0.7513], ["Si", "4i", 0.2606, 0, 0.5938]], "relaxed_in": "r²SCAN", "starting_structure": "a calculated one from the Alexandria database"}, "ground_state": {"method": "r²SCAN", "program": "our DFT code", "energy_above_hull_meV_per_atom": 54, "magnetic_order": "none"}, "run_times": {"this_property": ["Our DFT code, r²SCAN single point with Bader charges (14 atoms, 288 k-points): 22 s on 16 vCPUs (AMD EPYC)."]}}